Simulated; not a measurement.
{"formula": "Y2NiZn7", "space_group": "P-4m2", "property": "orbital make-up of the electronic states", "method": {"name": "r²SCAN, with Löwdin's projections of the states", "program": "our DFT code", "known_error": "In our tests on 61 crystals, our DFT code and VASP agreed within 0.05 eV on a centre and 1 point on a share nine times in ten, but another choice of orbitals often changes a share by 10 to 60% of itself, and typically moves a centre by 0.1 eV, or by 0.3 for an early metal's d and 0.7 for a metal's p."}, "notes": ["Our DFT code projects the states on free atoms' orbitals, made orthogonal by Löwdin's method, and our own script averages over energy, so counts and shares are approximate.", "A shell's centre is the mean energy of the middle 80% of its filled states, over all its element's atoms, and its marks are the means around their 10% and 90% points. Its count includes its share of the bonds, so a formally empty shell has one too.", "In our tests against measurement (in arXiv:1505.05245 and arXiv:2007.11150), r²SCAN put the d states of Zn and Cd 1.6 to 3.2 eV too high.", "Energies are from the Fermi level, and states are counted down to −12 eV, or −17 for Y 4d and Zn 3d. A shell may have gaps between its marks, so its centre is a mean and needn't be a level. Weight in a distant band can pull a mark far out, and the centre too.", "Densities of states are of both spins, and are converged to about 5%, except beside narrow peaks and in dips. Those at the Fermi level are averaged over about 0.1 eV, so beside a steep edge they take in its tail.", "The d shell of Y is wide enough to take in part of the neighbours' states, so its weight in the filled states and at the Fermi level can be too high."], "caution": "Some of these results are doubtful; see the notes after them.", "structure": {"cell": {"a": 4.047, "c": 10.498}, "sites": [["Y", "2g", 0, 0.5, 0.2429], ["Ni", "1a", 0, 0, 0], ["Zn", "1b", 0.5, 0.5, 0], ["Zn", "1c", 0.5, 0.5, 0.5], ["Zn", "1d", 0, 0, 0.5], ["Zn", "2g", 0, 0.5, 0.6392], ["Zn", "2g", 0, 0.5, 0.8705]], "relaxed_in": "r²SCAN", "starting_structure": "a calculated one from the Alexandria database"}, "values": {"filled_shells": {"Y 4d": {"electrons_per_atom": 2.6, "centre_eV": -2.04, "lower_mark_eV": -6.2, "upper_mark_eV": -0.2}, "Ni 3d": {"electrons_per_atom": 9.0, "centre_eV": -1.54, "lower_mark_eV": -2.5, "upper_mark_eV": -0.7}, "Zn 3d": {"electrons_per_atom": 10.0, "centre_eV": -7.45, "lower_mark_eV": -8.0, "upper_mark_eV": -6.9}}, "states_at_the_fermi_level_per_eV_per_atom": 0.56, "mean_states_per_eV_per_atom_in_ranges_from_the_fermi_level": {"−1.5 to 0 eV": 0.67, "−0.3 to 0 eV": 0.56, "0 to 0.3 eV": 0.57, "0 to 1.5 eV": 0.41}, "shares_at_the_fermi_level_percent": {"Y 4d": 42, "Ni 3d": 13, "Zn 3d": 1, "the rest": 44}, "states_at_the_fermi_level_per_eV_per_atom_of_its_element": {"Y 4d": 1.18, "Ni 3d": 0.71, "Zn 3d": 0.011}}, "ground_state": {"method": "r²SCAN", "program": "our DFT code", "energy_above_hull_meV_per_atom": 65, "magnetic_order": "none"}, "notes_on_the_results": {"notes": ["Within 1.5 eV of the Fermi level the density of states, per eV and atom and averaged over about 0.1 eV, is highest (1.05) at −1.25 eV. It stays above half of that from −2.23 to +0.33 eV, which reaches beyond those 1.5 eV. Within 1.5 eV of the Fermi level it is lowest (0.21) at the upper end of that range.", "The rest of the states lies in shells that aren't named, such as most elements' outer s, or in no orbital, as between the atoms. At the Fermi level it is so large that the named shells are a poor description. Most metals' empty p shells aren't projected on, so their neighbours' counts and shares take in part of that weight."]}, "run_times": {"this_property": ["Our DFT code, r²SCAN single point with density of states (10 atoms, 324 k-points, 1,792-point k-mesh for the density of states): 33 s on 16 vCPUs (AMD EPYC)."]}}